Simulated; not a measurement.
{"formula": "MnCoRuSb", "space_group": "F-43m", "property": "magnetic ground state among collinear orders", "method": {"name": "r²SCAN", "program": "dft", "known_error": "On metals of V to Ni other than oxides and halides in our tests, it told rightly whether a magnet has a net moment or is an antiferromagnet in 82 of 96, made strong magnets' net moments 14% too large on average, and gave moments to 13 of 22 that have no magnetic order. Its competing phases and elements may have used any of our builds. Put on one zero, their energies agreed within 0.13 meV per atom in nine of ten, but about one magnetic run in fifty ended in another state."}, "notes": ["The moments are spins alone, and a site's is that within a sphere whose radius is about 0.4 of its atom's shortest bond.", "The values with spin–orbit coupling rest on a further run, with no atom moved and the spins started along c. All the others leave it out.", "The polarisation is averaged over about 0.1 eV.", "Moments that are too large can reverse the polarisation's sign, as they do in iron.", "r²SCAN puts the magnetic metals Cr, Fe and Co too low in energy beside many of their compounds, so one that has been made can seem unstable, most of all where that element is among its competing phases.", "In our tests r²SCAN made most magnetic metals' net moments too large, a few by over half. A weak moment can be several times too large, and even a large one may not be real."], "caution": "Some of these results are doubtful; see the notes after them.", "structure": {"cell": {"a": 6.114}, "sites": [["Mn", "4a", 0, 0, 0], ["Co", "4c", 0.25, 0.25, 0.25], ["Ru", "4d", 0.75, 0.75, 0.75], ["Sb", "4b", 0.5, 0.5, 0.5]], "relaxed_in": "r²SCAN", "starting_structure": "a calculated one from the Open Quantum Materials Database"}, "values": {"magnetic_order": "ferromagnetic", "kind_of_order_is_decided_in_this_method": true, "net_moment_μB_per_formula_unit": 5.02, "magnetisation_T": 1.02, "site_moments_μB": {"Mn": 3.62, "Co": 1.39, "Ru": 0.16}, "spin_polarisation_at_fermi_level_percent": 87, "with_spin_orbit": {"sizes_of_spin_moments_μB": {"Mn": 3.62, "Co": 1.39, "Ru": 0.16}, "net_spin_moment_μB_per_formula_unit": 5.01}, "without_it_on_the_same_k_points": {"sizes_of_spin_moments_μB": {"Mn": 3.62, "Co": 1.39, "Ru": 0.16}, "net_spin_moment_μB_per_formula_unit": 5.01}, "list_of_orders": [{"order": "parallel spins", "energy_meV_per_magnetic_atom": 0}, {"order": "spins opposed in 1/4 of the Co–Mn pairs at 2.65 Å, none of the Co–Co pairs at 4.32 Å and 1/4 of the Co–Mn pairs at 5.07 Å", "energy_meV_per_magnetic_atom": 121}, {"order": "spins opposed in 1/4 of the Co–Mn pairs at 2.65 Å, half of the Co–Co pairs at 4.32 Å and 7/12 of the Co–Mn pairs at 5.07 Å", "energy_meV_per_magnetic_atom": 129}]}, "ground_state": {"method": "r²SCAN", "program": "dft", "energy_above_hull_meV_per_atom": 43}, "notes_on_the_results": {"notes": ["By their coarse meshes of k-points, the list's energies can be several meV off.", "This is the lowest state found from nine collinear starts. The list's distances and energies, per Mn or Co atom, are from rougher runs with fewer k-points, on the structure relaxed from parallel spins. With the two compared states relaxed and with the full k-points, the best other state of short period (spins opposed in 1/4 of the Co–Mn pairs at 2.65 Å, half of Co–Co at 4.32 Å and 3/4 of Co–Mn at 5.07 Å) lies 165 meV per Mn or Co atom higher. An order that turns over less often, as with two layers up and two down, or unevenly, as with one spin in four, lies closer to parallel spins, at +121 meV per Mn or Co atom in the rougher runs, but isn't counted as the best other state. At least one more order whose period is longer than the shortest in its direction lies closer too, and isn't counted either. The list leaves out further states, from +171 up.", "It isn't a half-metal: the minority spin has a gap of 1.17 eV, but the Fermi level lies 0.13 eV below it."]}}